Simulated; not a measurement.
{"material": "amorphous Sn₆₂Ga₂₆W₁₂ oxide", "family": "amorphous oxide semiconductors", "design": {"base": "Sn", "second": "Ga", "second_percent": 26, "third": "W", "third_percent": 12, "fourth": null, "fourth_percent": 0}, "nominal_atomic_percent": {"Ga": 8.7, "O": 66.56, "Sn": 20.74, "W": 4.01}, "method": "One cell of this glass, which learned potentials quenched from the melt and DFT then relaxed. One cell's values scatter about the glass's. Springs kept the hot anions from pairing. So fast a quench leaves more disorder than a real glass has, and the composition may really crystallise or unmix. VASP then calculated the cells in r²SCAN+rVV10 at one k-point, without spin. A learned potential proposes how the ions follow a strain or a field, and directions in which it slides are pinned. That can leave one cell's modulus a fifth too high. The moduli are Voigt's averages, an upper bound. Neighbours are counted within 1.32 times the cation's usual distance to its three nearest anions, and their means are over the cations. The mean bond length averages each kind of bond's median. The formation energy is from the elements' crystals and molecules, with no correction. The electrons' responses are plain r²SCAN's. The spectrum is of independent electrons on a finer mesh, with the empty bands raised by HSE06's shift. Tauc's line is fitted where α is 30,000 to 200,000 per cm, and no gap is given where it ends well below the cells' lowest transitions. The index is at 633 nm, from ε∞ in a finite field, with that spectrum's dispersion.", "check_against_measurements": {"summary": "Against measurements on dense films and bulk glasses of oxides and oxynitrides, this method's mean error, and its root-mean-square error in a change, were: density 1% low and 5% (45 cases); Young's modulus 18% low and 21% (29 cases); index 1% high and 3% (34 cases); dielectric constant κ 3% low and 37% (76 cases); Tauc gap 13% low and 23% (31 cases, and 1 with no value). Over amorphous materials of all sorts, they were 1% high and 2% for 50 bond lengths, and 1% high and 13% for 53 coordination numbers. No formation energy or thermal conductivity was compared.", "properties": {"density": {"bar": "met", "least_change_taken_as_resolved": "12%"}, "Young's modulus": {"bar": "missed, with an error in a change of 21% (23% among films), against a bar of 11% and 64% for predicting no change", "least_change_taken_as_resolved": "26%"}, "refractive index": {"bar": "missed, with an error in a change of 4.1% among films, against a bar of 3.5% and 19% for predicting no change", "least_change_taken_as_resolved": "7%"}, "dielectric constant κ": {"bar": "missed, with an error in a change of 37% (45% among films), against a bar of 15% and 90% for predicting no change", "least_change_taken_as_resolved": "57%"}, "mean bond length": {"bar": "missed, with an error in a change of 2.7% among films, against a bar of 2% and 22% for predicting no change", "least_change_taken_as_resolved": "4%"}, "mean coordination number": {"bar": "missed, with an error in a change of 13% (15% among films), against a bar of 10% and 69% for predicting no change", "least_change_taken_as_resolved": "17%"}}}, "atoms_in_the_cell": {"Ga": 10, "O": 69, "Sn": 21, "W": 4}, "density_g_per_cm3": 6.16, "youngs_modulus_gpa": 111.358, "mean_coordination": 5.429, "mean_bond_length_angstrom": 2.003, "formation_energy_ev_per_atom": -1.844, "bulk_modulus_gpa": 93.751, "shear_modulus_gpa": 42.763, "failures": [], "structure_from_the_learned_potential": {"cubic_cell_side_angstrom": 11.094, "positions_angstrom": {"Ga": [[4.135, 2.304, 6.678], [5.278, 4.53, 10.117], [3.061, 10.464, 5.475], [1.468, 4.341, 6.19], [9.133, 8.645, 7.802], [4.266, 6.65, 1.215], [8.215, 8.981, 3.325], [7.622, 6.409, 8.615], [0.304, 1.054, 6.106], [7.335, 1.118, 2.908]], "O": [[0.776, 4.972, 7.766], [5.768, 2.658, 7.512], [0.293, 2.745, 9.05], [8.205, 0.101, 1.44], [1.125, 4.352, 10.931], [5.914, 5.672, 8.673], [0.266, 3.084, 5.591], [8.104, 3.683, 7.621], [3.731, 0.537, 6.757], [11.034, 1.901, 0.928], [7.946, 8.266, 1.647], [7.448, 10.574, 3.95], [9.581, 7.929, 10.901], [10.218, 10.357, 0.14], [9.032, 2.049, 2.94], [2.415, 7.045, 7.822], [1.604, 8.309, 4.069], [9.292, 4.774, 11.086], [2.389, 9.463, 6.912], [10.483, 6.384, 1.594], [10.872, 4.212, 3.143], [7.583, 6.583, 10.496], [9.372, 7.637, 4.201], [8.199, 9.664, 9.09], [4.084, 8.824, 5.101], [2.778, 5.777, 1.757], [6.338, 0.961, 9.58], [7.953, 5.752, 2.309], [3.578, 4.939, 9.371], [8.958, 2.102, 9.935], [4.056, 7.433, 10.498], [7.981, 0.98, 7.63], [4.318, 10.615, 9.23], [6.556, 5.277, 5.398], [9.718, 1.326, 5.413], [9.994, 9.919, 3.229], [5.125, 8.492, 8.036], [3.31, 10.859, 3.617], [4.357, 3.104, 0.059], [1.343, 10.941, 2.102], [0.421, 7.512, 6.151], [0.752, 0.625, 7.756], [2.432, 5.581, 5.165], [1.341, 8.271, 1.142], [0.922, 6.983, 10.083], [3.001, 1.757, 9.26], [10.909, 8.835, 8.541], [4.111, 8.477, 1.762], [6.795, 7.823, 4.321], [4.045, 0.023, 0.815], [7.476, 7.659, 7.177], [6.468, 10.207, 6.609], [6.205, 9.498, 10.654], [9.392, 9.675, 6.21], [9.426, 6.718, 8.21], [2.775, 3.447, 7.152], [0.358, 1.687, 3.381], [3.08, 2.564, 2.381], [4.519, 6.646, 6.354], [7.112, 1.749, 4.905], [1.012, 10.736, 5.052], [2.109, 9.825, 10.058], [2.447, 1.86, 4.905], [6.734, 3.462, 9.995], [5.409, 5.297, 0.719], [4.894, 5.274, 3.125], [4.822, 3.265, 5.198], [8.759, 4.225, 4.809], [6.086, 2.176, 2.142]], "Sn": [[4.209, 6.76, 8.571], [4.135, 9.386, 10.935], [0.335, 8.927, 10.535], [4.85, 3.655, 1.943], [8.08, 0.163, 5.79], [2.401, 9.274, 2.528], [2.426, 10.935, 8.343], [8.234, 9.579, 0.11], [4.53, 1.276, 10.481], [8.007, 6.157, 4.275], [4.439, 5.176, 5.005], [10.509, 3.196, 10.722], [5.856, 8.306, 6.068], [6.908, 3.383, 5.975], [10.87, 9.022, 4.875], [0.355, 6.867, 8.144], [6.268, 10.148, 8.659], [2.021, 3.651, 9.09], [10.289, 0.37, 1.874], [2.5, 7.645, 5.888], [1.163, 6.134, 0.784]], "W": [[8.81, 6.38, 0.778], [2.158, 1.318, 3.265], [7.598, 2.352, 8.838], [10.078, 3.056, 4.118]]}}, "structure_relaxed_by_dft": {"cubic_cell_side_angstrom": 11.068, "positions_angstrom": {"Ga": [[4.13, 2.298, 6.659], [5.273, 4.526, 10.09], [3.065, 10.432, 5.458], [1.462, 4.346, 6.168], [9.115, 8.623, 7.774], [4.27, 6.644, 1.227], [8.188, 8.953, 3.321], [7.615, 6.373, 8.579], [0.313, 1.069, 6.076], [7.3, 1.121, 2.899]], "O": [[0.768, 4.954, 7.755], [5.763, 2.67, 7.506], [0.289, 2.729, 9.023], [8.167, 0.09, 1.43], [1.14, 4.325, 10.923], [5.899, 5.644, 8.629], [0.262, 3.087, 5.57], [8.106, 3.692, 7.611], [3.74, 0.526, 6.739], [11.018, 1.908, 0.943], [7.929, 8.221, 1.642], [7.41, 10.543, 3.941], [9.552, 7.903, 10.869], [10.192, 10.334, 0.141], [8.993, 2.062, 2.913], [2.409, 7.016, 7.8], [1.601, 8.278, 4.053], [9.273, 4.763, 11.032], [2.392, 9.428, 6.904], [10.444, 6.358, 1.607], [10.866, 4.228, 3.131], [7.548, 6.555, 10.464], [9.358, 7.602, 4.201], [8.172, 9.628, 9.069], [4.076, 8.792, 5.072], [2.784, 5.748, 1.77], [6.322, 0.964, 9.552], [7.922, 5.701, 2.313], [3.562, 4.936, 9.362], [8.946, 2.07, 9.922], [4.04, 7.417, 10.481], [7.96, 0.974, 7.609], [4.302, 10.582, 9.208], [6.538, 5.274, 5.406], [9.686, 1.327, 5.387], [9.963, 9.896, 3.223], [5.128, 8.464, 8.023], [3.309, 10.852, 3.6], [4.34, 3.109, 0.059], [1.336, 10.926, 2.105], [0.414, 7.489, 6.136], [0.754, 0.62, 7.727], [2.426, 5.578, 5.131], [1.331, 8.246, 1.159], [0.924, 6.951, 10.073], [3.001, 1.759, 9.22], [10.891, 8.818, 8.523], [4.109, 8.469, 1.777], [6.772, 7.801, 4.296], [4.021, 0.037, 0.819], [7.469, 7.625, 7.126], [6.45, 10.184, 6.588], [6.185, 9.472, 10.644], [9.368, 9.657, 6.182], [9.416, 6.683, 8.188], [2.789, 3.472, 7.131], [0.341, 1.676, 3.387], [3.057, 2.595, 2.391], [4.509, 6.631, 6.34], [7.076, 1.749, 4.889], [1.019, 10.699, 5.031], [2.101, 9.79, 10.042], [2.435, 1.871, 4.916], [6.74, 3.463, 9.99], [5.418, 5.294, 0.721], [4.909, 5.287, 3.129], [4.821, 3.251, 5.169], [8.735, 4.217, 4.801], [6.047, 2.182, 2.131]], "Sn": [[4.2, 6.741, 8.556], [4.121, 9.367, 10.917], [0.331, 8.895, 10.52], [4.82, 3.671, 1.94], [8.054, 0.168, 5.769], [2.396, 9.261, 2.524], [2.417, 10.904, 8.327], [8.21, 9.543, 0.11], [4.517, 1.285, 10.455], [7.979, 6.139, 4.262], [4.434, 5.162, 5.0], [10.485, 3.187, 10.696], [5.844, 8.289, 6.045], [6.911, 3.381, 5.966], [10.842, 8.992, 4.858], [0.36, 6.85, 8.133], [6.25, 10.126, 8.638], [2.013, 3.647, 9.07], [10.258, 0.371, 1.869], [2.492, 7.623, 5.87], [1.16, 6.106, 0.804]], "W": [[8.776, 6.361, 0.779], [2.148, 1.326, 3.264], [7.587, 2.35, 8.823], [10.058, 3.057, 4.088]]}}, "run_times": ["melt and quench on the learned potential PET-MAD-S 1.6, 6 runs (96 to 104 atoms): 8,340 to 12,938 s each on 4 vCPUs (AMD EPYC).", "r²SCAN+rVV10 relaxation in VASP, 6 runs (96 to 104 atoms): 800 to 2,814 s each on 16 vCPUs (AMD EPYC, Intel Xeon).", "r²SCAN response to a field in VASP, 4 runs (96 to 104 atoms): 1,415 to 4,042 s each on 16 vCPUs (AMD EPYC, Intel Xeon).", "r²SCAN+rVV10 force constants in VASP, 4 runs (96 to 104 atoms): 1,272 to 1,874 s each on 16 vCPUs (AMD EPYC, Intel Xeon).", "r²SCAN+rVV10 elastic constants in VASP, 6 runs (96 to 104 atoms): 2,032 to 6,378 s each on 16 vCPUs (AMD EPYC, Intel Xeon).", "HSE06 levels in VASP, 4 runs (96 to 104 atoms): 232 to 439 s each on 16 vCPUs (AMD EPYC, Intel Xeon).", "r²SCAN optical spectrum in VASP, 4 runs (96 to 104 atoms): 1,217 to 2,025 s each on 16 vCPUs (AMD EPYC, Intel Xeon).", "r²SCAN response to a field in VASP (again, by damped steps, as the Born charges had missed their sum rule) (104 atoms): 5,904 s on 16 vCPUs (AMD EPYC)."]}